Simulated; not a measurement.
{"formula": "Tl2Pb3I8", "space_group": "C2/m", "property": "Bader charges", "method": {"name": "r²SCAN+rVV10, with Bader's analysis of the density", "program": "our DFT code", "known_error": "In our tests on over 100 crystals, our DFT code's and VASP's mean charges of an element differed by 0.01 e in the median, and by about 0.3 e at most, in perchlorates, where our DFT code's match a calculation with all the electrons."}, "notes": ["A Bader charge is not an oxidation state: in a salt it's usually smaller, and in an alloy it also counts how the atoms share the space.", "Our own script averages the atoms' charges, and gives any maximum of the density on a bond between two like atoms of a non-metal or metalloid to those atoms.", "The values leave out spin–orbit coupling.", "The remaining notes are on the crystal's structure and ground state.", "Without spin–orbit coupling, the gap in r²SCAN+rVV10 of a halide of Tl or Pb is typically about 10% too narrow.", "With spin–orbit coupling a gap in r²SCAN+rVV10 is usually too narrow, so it needn't be nearer the real one than the gap without."], "structure": {"cell": {"a": 17.089, "b": 9.092, "c": 7.977, "beta": 107.32}, "sites": [["Tl", "4i", 0.2524, 0, 0.8329], ["Pb", "2a", 0, 0, 0], ["Pb", "4h", 0, 0.2588, 0.5], ["I", "4i", 0.1171, 0, 0.4009], ["I", "4i", 0.3813, 0, 0.5685], ["I", "8j", 0.112, 0.2513, 0.9048]], "relaxed_in": "r²SCAN+rVV10", "starting_structure": "a calculated one from the Alexandria database"}, "values": {"mean_charges_e": {"Tl": 0.63, "Pb": 1.01, "I": -0.54}, "mean_basin_volumes_Å3": {"Tl": 34.2, "Pb": 26.8, "I": 51.5}}, "ground_state": {"method": "r²SCAN+rVV10", "program": "our DFT code", "energy_above_hull_meV_per_atom": 41, "magnetic_order": "none"}, "notes_on_the_results": {"notes": ["The basins leave out 5% of the cell, where the density is under 0.001 electrons per bohr³."]}, "run_times": {"this_property": ["Our DFT code, r²SCAN+rVV10 single point with Bader charges (13 atoms, 72 k-points): 29 s on 16 vCPUs (Intel Xeon)."]}}